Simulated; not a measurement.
{"property": "migration barrier of a dopant or an impurity", "host": "LaAlO3", "host_structure": "rhombohedral", "guest": "Ge", "defect": "interstitial Ge", "charge": 0, "unpaired_electrons": 0, "choice_of_charge": "A rough first look in r²SCAN tried the charges +4, +2 and 0. This one was taken as the lowest of those over part of the gap. It needn't be the stable one at a given Fermi level.", "definition": "The highest point of the lowest path that was found on which the guest can travel without end in at least one direction, counted from the defect's lowest form (a form is a relaxed local minimum), at a fixed charge and spin. As for diffusion in equilibrium, the path needn't pass through that form, though a guest that starts there has to get out of it first. The guest may take a host atom's site while that atom stays beside it (within 3.3 Å for the lowest form, unless the path has a lower one, and about 4.7 Å on the way, or 0.3 Å more in the larger cell). It leaves out the energy to form the defect, and any trapping at others.", "method": "Plane-wave PAW DFT in our DFT code, on the host's r²SCAN lattice, with the supercell fixed and all atoms free. Forms were relaxed from many starts and joined by climbing-image elastic bands, in r²SCAN at 420 eV, in 80 sites with one mean-value k-point. The search then went on from its low forms and hops in 270 sites with the Γ point. In all it took 132 relaxations and 116 bands in r²SCAN. r²SCAN's barrier is from single points on the deciding structures, at 520 eV with one mean-value k-point. HSE06's adds to each of those the change from r²SCAN to HSE06 in the 80-site cell, where both relaxed the forms and the bands. HSE06 had no search of its own. The barrier has no spin polarisation. Single points at 420 eV, with the searches' k-points, then tested the lowest form and the highest saddle against r²SCAN's triplet and, if that lay under 2.5 eV above, against a start with opposite spins. Warnings about magnetism can come from those. There is no zero-point, thermal, spin–orbit or added dispersion term.", "known_errors": "Against measured barriers of interstitials, r²SCAN missed 13 in covalent semiconductors, mostly silicon, by 0.11 eV on average (at worst 0.75 too low); 5 of H, Li and He in TiO₂, SnO₂ and In₂O₃ by 0.42 eV on average (at worst 1.15 too low); and 10 loosely measured ones, most in nitrides, by 0.43 eV on average (at worst 1.15 too low). HSE06 did about as well. None was of a halogen or in HfO₂, ZrO₂ or Al₂O₃, and a measured barrier can include trapping or be along a harder direction. The search can miss a lower form or path. A second one, with other random starts and twice the effort, moved 3 of 97 barriers by over 0.1 eV. VASP, on the same structures, came within 0.02 eV of 18 r²SCAN barriers of closed-shell defects in hosts with a gap, on average, and 0.11 at worst.", "doubts": ["Some of these results are doubtful; see the notes after them."], "migration_barrier_eV": {"r2SCAN": 1.69, "HSE06": 1.59}, "r2SCAN_barrier_is_for_travel": "in all three dimensions, to within about 0.05 eV", "directions": {"about": "These are r²SCAN's as relaxed, and those by extent count from form A. Directions and planes are in the conventional cell, and stand for their equivalents, which together may span more dimensions than one path does. All but the lowest had a lighter search, and so are upper bounds.", "r2SCAN_barriers_by_extent_of_travel_eV": {"within the (0 0 1) plane": 1.66, "in all three dimensions": 1.7}}, "path": {"about": "Structures and energies here are r²SCAN's as relaxed, before the final single points, and energies count from form A. A letter stands for all of a form's copies by symmetry, and a hop may be taken either way. Up to five of the lowest forms are listed, with those on the path. Other atoms than those named may lie well off their sites.", "forms": {"A": {"r2SCAN_energy_eV": 0.0, "is": "Ge between the sites. Nearest to the guest are 4 O at 2.12 to 2.13 Å and 2 La at 2.61 Å."}, "B": {"r2SCAN_energy_eV": 1.0, "is": "Ge 0.5 Å from a site of O, with a displaced O atom 1.8 Å from it. Nearest to the guest are 2 O at 1.77 to 1.92 Å."}, "C": {"r2SCAN_energy_eV": 1.01, "is": "Ge 0.5 Å from a site of O, with a displaced O atom 1.8 Å from it. Nearest to the guest are 2 O at 1.77 to 1.92 Å."}, "D": {"r2SCAN_energy_eV": 1.04, "is": "Ge on a site of O, with a displaced O atom 1.8 Å from it. Nearest to the guest are 2 O at 1.77 to 1.92 Å."}, "E": {"r2SCAN_energy_eV": 1.08, "is": "Ge 0.8 Å from a site of O, with a displaced O atom 1.8 Å from it. Nearest to the guest are 1 O at 1.79 Å, 1 O at 2.02 Å and 1 Al at 2.17 Å."}}, "hops": [{"hop": 1, "between": ["A", "E"], "largest_moves": "Ge by 1.4 Å", "r2SCAN_energies_along_it_eV": [0.0, 0.05, 0.09, 0.99, 1.28, 1.08]}, {"hop": 2, "between": ["E", "C"], "largest_moves": "Ge by 2.0 Å and O by 1.4 Å", "r2SCAN_energies_along_it_eV": [1.08, 1.11, 1.32, 1.66, 1.56, 1.42, 1.22, 1.01], "is_the_highest": true}, {"hop": 3, "between": ["C", "A"], "largest_moves": "Ge by 1.5 Å and O by 1.2 Å", "r2SCAN_energies_along_it_eV": [1.01, 1.03, 1.1, 0.38, 0.05, 0.0]}], "a_sequence_of_hops_that_repeats": [1, 2, 3, 3, 2, 1], "at_the_highest_saddle": "Nearest to the guest are 3 O at 1.96 to 2.04 Å and 1 Al at 2.14 Å."}, "r2SCAN_as_relaxed_by_sites_in_the_supercell_eV": {"80": 1.95, "270": 1.66, "80, for the larger cell's form and saddle": 2.04}, "structures": {"about": "The cells are the host's r²SCAN ones. The atoms are those within 4.5 Å of the guest, in Å from it, as r²SCAN relaxed them. The saddle needn't lie beside the lowest form.", "space_group": "R-3c (167)", "conventional_cell_ang": [[5.368, 0.0, 0.0], [-2.684, 4.649, 0.0], [0.0, 0.0, 13.11]], "supercell_ang": [[-8.052, -4.649, 13.11], [-8.052, 4.649, -13.11], [0.0, -9.297, -13.11]], "lowest_form": ["Ge 0.00 0.00 0.00", "O 0.08 1.68 1.28", "O -0.08 -1.68 -1.29", "O -1.58 -0.82 1.16", "O 1.59 0.83 -1.16", "La -1.84 1.07 -1.50", "La 1.85 -1.07 1.50", "Al -1.37 0.79 2.24", "Al 1.37 -0.79 -2.24", "Al -1.37 -2.38 0.00", "Al 1.37 2.38 -0.01", "O 0.10 -2.98 1.11", "O -0.10 2.99 -1.12", "O -0.05 -0.15 3.30", "O 0.05 0.15 -3.30", "O -2.63 1.70 1.08", "O 2.63 -1.70 -1.08", "O 2.79 1.68 1.11", "O -2.79 -1.68 -1.11", "La -1.33 -2.32 3.26", "La 1.33 -3.86 -1.08", "La -1.33 3.86 1.08", "La 1.33 2.32 -3.27", "La 1.35 2.32 3.29", "La -1.35 -2.32 -3.30", "La -4.04 -0.76 1.09", "La 4.04 0.76 -1.09", "O -1.28 2.27 3.39", "O 1.28 -2.27 -3.39", "O 1.29 3.96 1.01", "O -1.29 -3.95 -1.01", "O -2.78 0.10 3.26", "O -2.60 -3.21 1.14", "O 2.78 -0.10 -3.27", "O 2.61 3.21 -1.14", "O 2.70 0.11 3.36", "O -2.70 -0.11 -3.36", "O -4.13 0.73 -1.03", "O 4.13 -0.73 1.03", "O 1.47 -2.43 3.43", "O -1.47 2.43 -3.44", "O 2.84 -3.23 1.17", "O -2.84 3.23 -1.18"], "highest_saddle": ["Ge 0.00 0.00 0.00", "O -1.41 -0.82 -1.08", "O -0.23 0.19 1.95", "O 1.57 -0.18 -1.29", "Al 0.44 -2.06 0.39", "La 0.48 2.20 -1.28", "La -2.55 0.32 1.28", "O -0.90 -2.61 1.31", "Al 0.23 1.87 2.43", "O 1.93 -2.09 1.21", "O 1.67 2.34 1.15", "O -2.30 1.85 -1.02", "O -1.02 2.74 1.30", "O 0.59 -2.99 -1.04", "Al -2.44 0.30 -2.10", "La 3.00 0.25 1.23", "La 0.32 -1.28 -3.13", "O -0.90 0.91 -3.15", "Al 3.04 0.33 -2.15", "La 0.31 -1.34 3.55", "O 3.16 1.94 -1.09", "La -2.44 -2.93 -0.97", "O 1.59 1.00 3.51", "O 1.84 1.29 -3.36", "O -3.94 -0.32 -1.03", "Al -2.36 3.34 0.12", "O -1.17 1.46 3.73", "O -2.22 -1.25 3.37", "O -3.58 -1.98 1.14", "O 4.20 -0.60 -0.89", "O -2.60 -1.26 -3.24", "La 3.10 -2.86 -1.02", "Al -2.39 -2.91 2.35", "O 2.90 -1.31 -3.17"]}, "notes_on_the_results": {"doubts": ["r²SCAN's barrier changed by -0.39 eV from the smaller supercell to the larger, so it may not be converged in the cell's size."]}, "warnings_in_any_run_including_those_set_aside": {"cutoff_below_recommended": "The cutoff of 420 eV is below the recommended 500 eV.", "neb_end_point": "The last end point is at least 0.027 eV higher than another geometry on the same side of the energy maximum, so the barrier from this end point is underestimated.", "lost_moment": "An atom or the cell lost its initial magnetic moment."}, "run_times": ["a first look at one charge, with several r²SCAN relaxations side by side, in our DFT code (81 atoms): 186 s on 16 vCPUs (AMD EPYC).", "a stretch of the search, which is many r²SCAN relaxations and elastic bands, in our DFT code, 6 runs (81 to 271 atoms): 3,171 to 8,681 s each on 16 vCPUs (AMD EPYC).", "r²SCAN single point, in our DFT code, 2 runs (81 atoms): 16 to 23 s each on 16 vCPUs (AMD EPYC).", "r²SCAN single point, at the higher cutoff and on the finer mesh, in our DFT code, 4 runs (271 atoms): 94 to 130 s each on 16 vCPUs (AMD EPYC).", "relaxations in r²SCAN and then in HSE06, in our DFT code (81 atoms): 68 s on 16 vCPUs (AMD EPYC).", "elastic bands in r²SCAN and then in HSE06, with their ends' relaxations, in our DFT code, 3 runs (81 atoms): 626 to 975 s each on 16 vCPUs (AMD EPYC).", "HSE06 single point, in our DFT code (81 atoms): 52 s on 16 vCPUs (AMD EPYC).", "r²SCAN single points that test a closed shell against spin-polarised states, in our DFT code (271 atoms): 340 s on 16 vCPUs (AMD EPYC).", "r²SCAN and HSE06 single points that test a closed shell against spin-polarised states, in our DFT code, 2 runs (81 atoms): 289 to 364 s each on 16 vCPUs (AMD EPYC)."]}